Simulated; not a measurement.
{"formula": "Lu2Cu(SO4)2(TeO3)2", "space_group": "P-1", "property": "band gap", "method": {"name": "HSE06, without phonons or spin–orbit coupling, but for the values that name the coupling", "program": "dft", "known_error": "In our tests on nine magnetic oxides of copper, HSE06's gap was always wider than the measured one, by 1.4 eV on average."}, "notes": ["Whether the gap is direct is judged in the zone of the magnetic cell, which is twice as large as the crystal's primitive cell and folds its bands.", "Excitations within a partly filled d shell can absorb light far below this gap.", "That is with the moments along c, and is only an estimate, since a magnet's band edges may be other states in the two methods.", "The remaining notes are on the crystal's structure and ground state.", "r²SCAN can choose the wrong magnetic order, or give one to a crystal that really has none."], "structure": {"cell": {"a": 5.331, "b": 8.102, "c": 8.128, "alpha": 114.96, "beta": 105.7, "gamma": 96.92}, "sites": [["Lu", "2i", 0.3269, 0.2666, 0.4659], ["Cu", "1a", 0, 0, 0], ["Te", "2i", 0.3738, 0.7365, 0.859], ["S", "2i", 0.0924, 0.7719, 0.2717], ["O", "2i", 0.0348, 0.2549, 0.9246], ["O", "2i", 0.0584, 0.8061, 0.773], ["O", "2i", 0.1079, 0.321, 0.6759], ["O", "2i", 0.1992, 0.9745, 0.416], ["O", "2i", 0.3213, 0.6844, 0.2818], ["O", "2i", 0.3724, 0.5773, 0.6103], ["O", "2i", 0.3851, 0.0742, 0.1499]], "relaxed_in": "r²SCAN", "starting_structure": "a measured one from the Crystallography Open Database"}, "values": {"band_gap_eV": 4.38, "gap_type": "direct", "least_direct_gap_eV": 4.38, "band_gap_with_spin_orbit_eV": 4.37, "sizes_of_the_largest_moments_within_atomic_spheres_μB": {"Cu": 0.76}}, "ground_state": {"method": "r²SCAN", "program": "dft", "energy_above_hull_meV_per_atom": 0, "band_gap_eV": 1.71, "band_gap_with_spin_orbit_eV": 1.7, "magnetic_order": "antiferromagnetic"}, "notes_on_the_results": {"notes": ["The gap with spin–orbit coupling is HSE06's, less the 0.01 eV that the coupling takes from the gap in r²SCAN on this structure."]}, "run_times": {"this_property": ["HSE06 single point with band energies (42 atoms, 18 k-points, bands at 6 k-points, spin-polarised): 89 s on 32 vCPUs (AMD EPYC)."]}}